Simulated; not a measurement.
{"formula": "LaSnOS2", "space_group": "P4/nmm", "property": "band gap", "method": {"name": "HSE06, without phonons or spin–orbit coupling, but for the values that name the coupling", "program": "dft", "known_error": "In our tests HSE06 closed several narrow gaps, of up to 0.3 eV, and an optical one of 0.75 eV. A zero can also be false where the real crystal has a lower symmetry."}, "notes": ["The calculation keeps the crystal's symmetry, so it could miss a gap that needs orbitals or charges to order, or atoms to pair."], "structure": {"origin_choice": 2, "cell": {"a": 3.962, "c": 13.731}, "sites": [["La", "2c", 0.25, 0.25, 0.0935], ["Sn", "2c", 0.25, 0.25, 0.6215], ["O", "2a", 0.75, 0.25, 0], ["S", "2c", 0.25, 0.25, 0.3999], ["S", "2c", 0.25, 0.25, 0.7977]], "relaxed_in": "r²SCAN", "starting_structure": "a calculated one from the Alexandria database"}, "values": {"band_gap_eV": 0.0, "band_gap_with_spin_orbit_eV": 0.0}, "ground_state": {"method": "r²SCAN", "program": "dft", "energy_above_hull_meV_per_atom": 81, "band_gap_eV": 0.0, "band_gap_with_spin_orbit_eV": 0.0, "magnetic_order": "none"}, "notes_on_the_results": {"notes": ["When HSE06 is made self-consistent with spin–orbit coupling, there is still no gap."]}, "run_times": {"this_property": ["HSE06 single point with band energies (10 atoms, 98 k-points, bands at 7 k-points): 20 s on 16 vCPUs (AMD EPYC).", "r²SCAN+SOC single point with band energies (10 atoms, 144 k-points, with a search for the band edges over many further k-points): 16 s on 16 vCPUs (AMD EPYC).", "HSE06+SOC single point with band energies (10 atoms, 98 k-points, bands at 2 k-points): 85 s on 32 vCPUs (AMD EPYC).", "Together these used 55 vCPU-minutes."]}}